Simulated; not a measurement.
{"formula": "MnRu3Al2", "space_group": "Cmmm", "property": "magnetocrystalline anisotropy and orbital moments", "method": {"name": "r²SCAN with spin–orbit coupling, in the projected form, by second variation, summed by tetrahedra", "program": "dft", "known_error": "On 20 ferromagnetic metals in our tests, given their measured structures and orders, it had the measured easy direction for 16 and the anisotropy constant within a factor of two for 10, but another order can reverse its sign. r²SCAN has no unique form for spins that can tilt. On 60 random magnets with small cells, in the DFT code but with smearing, older PAW data and coarser k-meshes, the spin–orbit part in its multicollinear form, which we trust less, differed from the projected form's by a median of 21%, and had the other sign for 6. In the projected form, second variation came within 10% of self-consistent runs for 56 of the 58 of those that had both."}, "notes": ["The anisotropy field is 2K/M, the magnetic hardness is √(K/μ₀M²), and the bound on the energy product is for a coercivity as large as that field.", "The anisotropy is for 0 K, and includes the dipolar energy. We haven't tested the orbital moments against measurements.", "An element's sites are numbered as they come in the structure.", "The remaining notes are on the crystal's structure and ground state.", "r²SCAN can give a metal moments that are too large, or that the real one lacks, and can choose the wrong order."], "caution": "The crystal's structure or ground state is in some doubt; see the notes after the results.", "structure": {"cell": {"a": 4.214, "b": 12.619, "c": 2.992}, "sites": [["Mn", "2a", 0, 0, 0], ["Ru", "2c", 0.5, 0, 0.5], ["Ru", "4j", 0, 0.1658, 0.5], ["Al", "4i", 0, 0.3357, 0]], "relaxed_in": "r²SCAN", "starting_structure": "a calculated one from the Alexandria database"}, "values": {"anisotropy_constant_MJ_per_m3": 0.34, "anisotropy_energy_meV_per_magnetic_atom": 0.17, "easy_axis": "b", "hard_axis": "c", "direction_is_clear_of_the_k_point_error": true, "anisotropy_field_T": 2.4, "magnetic_hardness_parameter": 1.82, "bound_on_the_energy_product_kJ_per_m3": 26, "spin_magnetisation_T": 0.36, "orbital_moments_μB": {"spins along b": {"Mn": 0.02, "Ru1": 0.027, "Ru2": 0.027}, "spins along a": {"Mn": 0.023, "Ru1": 0.021, "Ru2": 0.031}}}, "ground_state": {"method": "r²SCAN", "program": "dft", "energy_above_hull_meV_per_atom": 20, "magnetic_order": "ferromagnetic", "kind_of_order_is_decided_in_this_method": false}, "notes_on_the_results": {"notes": ["Spin–orbit coupling is added to the collinear state by second variation. In r²SCAN the spin moments within atomic spheres are Mn 3.21, Ru1 −0.21, Ru2 −0.26 μB.", "The easiest direction is b. Spins along a cost 0.170 meV per magnetic atom more, and along c, the hardest, 0.327. The barrier between the first two is K = 0.342 MJ/m³, to within about 0.055 from the k-points and how they are summed.", "In meV per magnetic atom, the energy along a less that along b is made of +0.167 from spin–orbit coupling in second variation with smearing, +0.033 from removing the smearing and −0.030 from the dipolar fields between the atoms (without a sample's shape). Half the change in each element's spin–orbit energy is Mn −0.016, Ru +0.209, Al −0.001. That splits what two elements cause together equally between them, and would add up to the first part if second order were exact.", "Orbital moments are means over a site's atoms, projected on orthogonalised (Löwdin) atomic orbitals, in second variation, and positive where parallel to the atom's spin.", "The dipolar part is summed over the spin density of the run without spin–orbit coupling. It leaves out each atom's field on itself, taking an atom to be all the points that lie nearest to it.", "In its projected form, r²SCAN sees the spin density only along the direction that is being tested, so a tilt of the spins away from that direction has no exchange field.", "The finest k-mesh has 13,122 points. The directions' energies are summed on it by tetrahedra, which have no smearing but converge more slowly with the k-mesh. The density, the spin and orbital moments and the elements' shares have a Gaussian smearing of 0.1 eV. The PAW data and the cutoff, of 528 eV, are the defaults of the DFT code.", "The remaining notes are on the crystal's structure and ground state.", "The magnetic order is undecided, since the lowest states are too close to rank with confidence."]}, "run_times": {"this_property": ["r²SCAN single point (6 atoms, 486 k-points, spin-polarised): 22 s on 4 vCPUs (Intel Xeon).", "NumPy and SciPy, dipolar sum over the spin density: 3 s on 4 vCPUs (Intel Xeon).", "r²SCAN single point with force-theorem magnetic anisotropy, continued from the converged state, 2 runs (6 atoms, 486 k-points, spin-polarised): 2.6 min (3,888-point k-mesh for the non-self-consistent bands) and 5.1 min (13,122-point k-mesh for the non-self-consistent bands) on 4 vCPUs (Intel Xeon).", "Together these used 33 vCPU-minutes."]}}